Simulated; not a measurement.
{"formula": "CsRbAlF6", "space_group": "P3m1", "property": "magnetic ground state among collinear orders", "method": {"name": "r²SCAN", "program": "dft", "known_error": "On oxides and halides that come out as metals without a U in our tests, it told rightly whether a magnet has a net moment or is an antiferromagnet in 25 of 44, and gave moments to 32 of 38 that have no magnetic order. Its competing phases and elements may have used any of our builds. Put on one zero, their energies agreed within 0.13 meV per atom in nine of ten, but about one magnetic run in fifty ended in another state."}, "notes": ["The moments are spins alone, and a site's is that within a sphere whose radius is about 0.4 of its atom's shortest bond.", "A label such as F1 counts that element's sites, in the structure's order.", "r²SCAN can give a metal moments that are too large, or that the real one lacks, and can choose the wrong order."], "caution": "Some of these results are doubtful; see the notes after them.", "values": {"magnetic_order": "ferromagnetic", "kind_of_order_is_decided_in_this_method": false, "net_moment_μB_per_formula_unit": 1.0, "magnetisation_T": 0.077, "site_moments_μB": {"F1": 0.16, "F2": 0.16}, "spin_polarisation_at_fermi_level_percent": -100, "whole_band_gap_of_the_insulating_spin_eV": 8.76, "list_of_orders": [{"order": "parallel spins", "energy_meV_per_magnetic_atom": 0}, {"order": "spins opposed in all of the F1–F2 pairs at 3.22 Å", "energy_meV_per_magnetic_atom": 0.8}, {"order": "no moments", "energy_meV_per_magnetic_atom": 21}]}, "structure": {"cell": {"a": 5.983, "c": 4.89}, "sites": [["Cs", "1a", 0, 0, 0], ["Rb", "1b", "1/3", "2/3", 0.3974], ["Al", "1c", "2/3", "1/3", 0.6883], ["F", "3d", 0.5225, 0.4775, 0.8948], ["F", "3d", 0.8097, 0.1903, 0.4794]], "relaxed_in": "r²SCAN", "starting_structure": "a calculated one from the Alexandria database"}, "ground_state": {"method": "r²SCAN", "program": "dft", "energy_above_hull_meV_per_atom": 62}, "notes_on_the_results": {"notes": ["By their coarse meshes of k-points, the list's energies can be several meV off.", "The polarisation is averaged over about 0.1 eV, and is negative since it favours the minority spin.", "The magnetic order is undecided, since the lowest states are too close to rank with confidence. One of them has opposed spins and no net moment, and the values are for another.", "This is the lowest state found from 13 collinear starts. The list's distances and energies, per F, are from rougher runs with fewer k-points, on the structure relaxed from parallel spins. With the full k-points, and relaxed only where that promised a gain, the best other state lies 0.8 meV per F higher.", "It is a half-metal, with its gap in the majority spin. The crystal's carriers and moments are those of holes in its anions' p bands. A functional without exact exchange spreads such holes too far, and so can a hybrid on the same symmetric structure. A real crystal would probably trap them, on single anions or in bonds between two, and not be a magnetic metal."]}}